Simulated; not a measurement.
{"property": "XPS core-level shifts at a defect", "host": "monoclinic ZrO₂", "formula": "ZrO2", "space_group": "P2_1/c", "defect": "Si on a site of Zr next to a vacancy of O", "symbol": "Si_Zr–v_O(0)", "charge": 0, "series": ["Core-level shifts of Si in monoclinic ZrO₂", "Core-level shifts of the host's atoms around a guest on a site of Zr next to a vacancy of O in monoclinic ZrO₂"], "method": "Every value is calculated by DFT, and not measured, in the plane-wave PAW program VASP 6.6.1. The cell has 144 sites, on a lattice from r²SCAN in our DFT code, with one mean-value k-point, a cutoff of 410 eV and the PAW files O, Si_GW and Zr_sv. The start is the lowest state of this charge in an earlier search of many sites, shapes and spins, in r²SCAN and HSE06. Its relaxation is in the meta-GGA r²SCAN, as a closed shell. That state's bonds, charges and core levels are used to choose at most three atoms, within 5.5 Å of the defect. On that structure, r²SCAN, the screened hybrid HSE06 and the GGA PBEsol give each one's binding energy as the difference of two total energies (ΔSCF), without and with a whole core hole. Its electron leaves the cell, the valence electrons relax, and the atoms and the other core electrons are held. The hole has no spin, and there is no spin–orbit coupling. Such an energy holds a constant of the PAW file, so only its shift is given, from a reference in the same supercell. Our own code aligns each cell with the perfect one by its far atoms' core levels, and takes out the potential of a charged defect's images, as Kumagai and Oba's point charges (Phys. Rev. B 89, 195205) in the crystal's calculated static permittivity. Bader charges are from critic2, with the smooth valence density summed in the whole density's basins, so they can differ from all-electron ones. The warm-ups start from neutral atoms' density, which in a charged cell draws a harmless warning from VASP's mixer (BRMIX).", "definitions": "A positive shift is to a higher binding energy. It's that between two peaks of one sample, with one Fermi level, in the limit of few defects. A defect that moves the Fermi level also moves all the peaks together, which isn't counted. A charged defect's own potential is counted, with no screening by free carriers or by a nearby defect of the other sign. The initial-state part is from the Kohn–Sham core level in the ground state, and the screening part is the rest, which is negative where the electrons screen the hole better than at the reference. The final state is the one that an SCF with a closed shell reached, and there are no satellites, widths or intensities. Few atoms lie beside a dilute defect, so a shift doesn't show that its peak could be seen. A small v is a vacancy.", "lab_check": "This method missed its lab check, whose mark was a mean miss of 25%. On 36 shifts of a host's atom with one or two known bonds changed, r²SCAN's mean miss was 0.63 eV, or 56% of the measured shifts' mean size (59% in HSE06 and 52% in PBEsol). Of the 34 that were measured at 0.3 eV or more, it gave 33 the right sign and 1 almost no shift, but it gave the smaller shift of Si–H in silicon the wrong sign. All are lines of O, C, Si, Ge or As, so no metal's line was checked, and none was measured at a lone defect in a bulk crystal. They are of the same bond at a surface, at an interface or in a film, where its strain, screening and charge differ. Our shift was too large in 13 of the 14 where our defect was charged (mostly O–H), and too small in 15 of the 22 where it was neutral. On 6 shifts between two forms of a guest, mostly in heavily doped or implanted samples, r²SCAN's mean miss was 2.55 eV (89%), with every sign right. Most of that miss is from two shifts in SiO₂ between forms of opposite charge, which it made about 2.5 times too large.", "known_error": "In our tests in r²SCAN, a cell about twice as large moved 35 shifts at 16 charged defects by a mean 0.02 eV (1.5% of their mean size) and at most 0.08, and 12 shifts at 6 neutral ones by a mean 0.04 eV (6%) and at most 0.15, at a deep defect in silicon. A cutoff of 600 eV with harder PAW files for the light elements moved 20 shifts by a mean 0.01 eV (0.7%). Like atoms' core levels in the perfect cells differ by up to 0.04 eV, and mostly by under 0.01, so a shift of under 0.1 eV means little. Searching 61 defects again, with three times the random moves, found a lower state at 7 of their 183 stable charges (4%).", "notes": ["In our tests on a few gas molecules, the frozen core of this PAW file for Si made Si 2p shifts about 10% larger than all-electron ΔSCF's in PySCF with bonds to F or Cl, and about 20% with bonds to O."], "lines": [{"line": "Si 2p", "atom": "Si1", "which": "the defect's own Si", "neighbours_in_r²SCAN": "3 O at 1.69 to 1.80 Å", "Bader_charge_in_r²SCAN_e": 1.87, "against": "the line of Si_Zr(0) in the same crystal", "shift_eV": {"r²SCAN": -1.82, "HSE06": -1.84, "PBEsol": -1.57}, "agreement_between_methods": "The three methods agree on the sign. They span 0.27 eV, or 15% of their mean size.", "parts_in_r²SCAN_eV": {"initial_state": -1.14, "screening": -0.68}, "alignment_and_images_included_in_r²SCAN_eV": -0.04, "reference_sites_in_r²SCAN": [{"neighbours": "4 O at 1.64 to 1.71 Å", "Bader_charge_e": 3.15}]}, {"line": "O 1s", "atom": "O2", "which": "the O whose bonds the defect changes most, or one of several such, which is on or near a site of its own, 1.7 Å from the nearest part of the defect", "neighbours_in_r²SCAN": "1 Si at 1.69 Å and 2 Zr at 2.14 to 2.22 Å", "Bader_charge_in_r²SCAN_e": -1.49, "against": "the line of O on the same kind of site in the perfect crystal", "shift_eV": {"r²SCAN": 0.54, "HSE06": 0.51, "PBEsol": 0.51}, "shift_from_the_mean_line_of_all_its_sites_eV": {"r²SCAN": 0.31, "HSE06": 0.27, "PBEsol": 0.29}, "agreement_between_methods": "The three methods agree on the sign. They span 0.03 eV, or 6% of their mean size.", "parts_in_r²SCAN_eV": {"initial_state": 0.3, "screening": 0.24}, "alignment_and_images_included_in_r²SCAN_eV": -0.1, "reference_sites_in_r²SCAN": [{"share": 0.5, "neighbours": "4 Zr at 2.15 to 2.27 Å", "Bader_charge_e": -1.36, "shift_from_the_mean_eV": 0.22}, {"is_this_atom's": true, "share": 0.5, "neighbours": "3 Zr at 2.05 to 2.16 Å", "Bader_charge_e": -1.3, "shift_from_the_mean_eV": -0.22}]}, {"line": "Zr 3d", "atom": "Zr5", "which": "the Zr whose bonds the defect changes most, or one of several such, which is on or near a site of its own, 2.2 Å from the nearest part of the defect", "neighbours_in_r²SCAN": "6 O at 2.02 to 2.18 Å", "Bader_charge_in_r²SCAN_e": 2.61, "against": "the line of Zr in the perfect crystal", "shift_eV": {"r²SCAN": 0.09, "HSE06": 0.14, "PBEsol": 0.09}, "agreement_between_methods": "The three methods don't settle the sign, as at least one is within 0.1 eV of zero. They span 0.05 eV, or 47% of their mean size.", "parts_in_r²SCAN_eV": {"initial_state": 0.29, "screening": -0.2}, "alignment_and_images_included_in_r²SCAN_eV": -0.1, "reference_sites_in_r²SCAN": [{"neighbours": "7 O at 2.05 to 2.27 Å", "Bader_charge_e": 2.66}]}], "structure_in_r²SCAN": {"shape": "One Si lies 0.69 Å from a 7-fold site of Zr, with 3 O at 1.69 to 1.80 Å. A 3-fold site of O is empty, 1.94 Å from the Si. The empty site of O is of kind 2 of 2, which has 3 Zr at 2.05 to 2.16 Å in the perfect crystal.", "largest_force_eV_per_Å": 0.03, "triplet_above_the_closed_shell_at_this_structure_and_k_point_eV": 1.98, "nearest_and_most_shifted_atoms": {"columns": "atom, x, y and z (Å from the defect's middle), Bader charge (e), and initial-state shift (eV; O 1s, Si 2p and Zr 3d) from its own site in the perfect crystal, or for one of the defect's own atoms from its reference", "rows": ["Si1 0.647 -0.723 -0.061 +1.87 -1.14", "O2 -0.007 -1.903 0.963 -1.49 +0.30", "O3 0.096 -1.302 -1.590 -1.48 +0.43", "O4 2.263 -1.377 -0.519 -1.49 +0.26", "Zr5 -1.888 2.349 0.852 +2.61 +0.29", "Zr6 -1.437 0.043 -1.944 +2.55 +0.01", "O7 -2.750 1.204 -0.784 -1.39 +0.48", "O8 -1.048 1.517 2.597 -1.31 +0.14", "O9 -0.181 1.511 -2.543 -1.32 +0.17", "O10 -0.097 3.270 1.001 -1.31 +0.13", "O11 2.304 1.335 -0.951 -1.29 -0.44", "O12 2.333 -1.555 2.166 -1.30 -0.60", "O13 -2.490 -1.483 -0.631 -1.36 +0.08", "O14 1.837 1.199 1.870 -1.29 -0.62", "Zr15 1.514 -2.618 -2.326 +2.66 +0.00", "O16 -3.427 1.121 1.778 -1.36 +0.03", "O17 -2.917 3.781 1.992 -1.34 +0.35"]}, "references": {"Si_Zr(0)": "One Si lies 0.75 Å from a 7-fold site of Zr, with 4 O at 1.64 to 1.71 Å."}, "primitive_cell_Å": ["5.1534 0.0000 -0.0098", "0.0000 5.2249 0.0000", "-0.8617 0.0000 5.2606"], "supercell_matrix": [[-1, -2, -1], [1, -2, 1], [-2, 1, 1]], "nearest_image_Å": 12.5}, "run_times": ["r²SCAN relaxation in VASP, with core levels and a triplet's single point, 2 runs (143 to 144 atoms): 792 to 1,178 s each on 16 vCPUs (AMD EPYC, Intel Xeon).", "r²SCAN relaxation of the perfect cell in VASP, with core levels and Bader charges (144 atoms): 405 s on 16 vCPUs (AMD EPYC).", "r²SCAN single point in VASP, and its Bader charges in critic2, 3 runs (143 to 144 atoms): 244 to 312 s each on 16 vCPUs (AMD EPYC).", "r²SCAN single points without a core hole and with each, in VASP, from a semilocal warm-up, 4 runs (143 to 144 atoms): 296 to 1,392 s each on 16 vCPUs (AMD EPYC, Intel Xeon).", "HSE06 single point without a core hole, in VASP, from a semilocal warm-up, 3 runs (143 to 144 atoms): 1,075 to 1,351 s each on 16 vCPUs (AMD EPYC, Intel Xeon).", "HSE06 single point with a core hole, in VASP, from a semilocal warm-up, 7 runs (143 to 144 atoms): 1,089 to 1,571 s each on 16 vCPUs (AMD EPYC, Intel Xeon).", "PBEsol single points without a core hole and with each, in VASP, from a semilocal warm-up, 4 runs (143 to 144 atoms): 230 to 523 s each on 16 vCPUs (AMD EPYC, Intel Xeon).", "PBEsol single point without a core hole, in VASP, from a semilocal warm-up (144 atoms): 140 s on 16 vCPUs (AMD EPYC)."]}